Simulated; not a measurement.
{"material": "Cu(111) on HfO₂(100) (polar orthorhombic hafnia structure)", "family": "metal films on oxides and halides", "design": {"metal": "Cu(111)", "substrate": "o-HfO2(100)"}, "interface": "Cu(111) on HfO₂(100) (polar orthorhombic hafnia structure)", "metal_structure": "fcc", "model": "A clean film on a clean face, at 0 K. It is strained to a common cell with at least six of its atoms to a layer, and never to a smaller one or a multiple of that, even where the two lattices match, so it usually meets the face at many different sites. The work of adhesion is the work to part them, or twice the metal's surface energy if that is less. The contact angle follows from it by the Young–Dupré equation.", "method": "r²SCAN+rVV10 with PAW at 450 eV, in the DFT code. The learned potential PET-MAD searched for the face's reconstruction and the film's placing, and DFT relaxed the lowest that it found, with the ceramic's lower half held and the film's outer layers rigid. There is no dipole correction. Each material's crystal and surface energy, and an insulator's band edges, were calculated once beforehand, and aren't among this design's timed runs.", "check_against_measurements": {"summary": "The work of adhesion was compared with published wetting, mostly read at second hand (Harding 1970, Ogino 1973, Li 1992, Gladkikh 2015, and others). Nearly all is of liquid drops, whose works were divided by 0.78, the median ratio of the liquids' measured tensions to the calculated surface energies. On 46 pairs, changes were 0.73 J/m² off, against 0.84 for predicting none, but changes of substrate alone were no better than predicting none, and Fe, Co and Ni on silica came out about 1 J/m² too low. So the least change is supported only for a change of metal. A single contact angle, fitted to all pairs, does better, at 0.60. Pairs that reacted in the laboratory were left out, though some are allowed here, such as Ti on MgO. The angle was not scored, and the height and the barrier are unchecked. Three pairs that were found later, on Y₂O₃ and BaTiO₃, were missed by 0.4 to 0.6 J/m², and leave those figures nearly as they are. Only 16 of the listed crystals were compared, so the rest are unchecked, as are films of Sb, Bi and compounds.", "properties": {"work of adhesion": {"bar": "missed, with an error in a change of 0.73 J/m² where at most 0.45 was allowed, and 73% of signs right where 80% were needed", "least_change_taken_as_resolved": "0.8 J/m²"}}, "failed": {"a work of adhesion's change between two substrates": "an error in a change of 0.68 J/m², against a bar of 0.45 and 0.60 for predicting no change"}}, "work_of_adhesion_J_per_m2": 0.97, "work_to_part_J_per_m2": 0.97, "work_to_part_before_sides_relax_J_per_m2": 1.18, "work_to_part_by_PET_MAD_J_per_m2": 0.71, "contact_angle_degrees": 118, "metal_surface_energy_J_per_m2": 1.85, "ceramic_surface_energy_mean_of_both_faces_J_per_m2": 1.98, "first_layer_above_highest_ceramic_atom_angstrom": 1.73, "first_layer_to_nearest_ceramic_atom": {"Cu–O": {"least_angstrom": 2.04, "mean_angstrom": 2.38}, "Cu–Hf": {"least_angstrom": 2.78, "mean_angstrom": 3.16}}, "in_the_top_angstrom_of_a_cell_of_the_bare_face": "2 O and 1 Hf", "area_angstrom2": 75.9, "film_principal_strains": [0.036, -0.0463], "angle_as_laid_between_film_shortest_in_plane_bond_and_face_shortest_repeat_degrees": 0.0, "k_mesh": [5, 2, 1], "electron_barrier_with_HSE06_edges_eV": 1.88, "ceramic_HSE06_gap_on_its_mesh_eV": 6.14, "barrier_range_over_the_middle_atoms_eV": 0.25, "barrier_definition": "The bulk's HSE06 conduction edge, lined up on the electrostatic potential at the slab's middle atoms, less the slab's r²SCAN+rVV10 Fermi level. The range is the span of those atoms' line-ups. That span is between single sites of a thin, relaxed slab, and isn't the mean's error. In 173 test designs the innermost atoms alone moved the mean by at most about 0.25 eV.", "bulk_HSE06_and_r2SCAN_edges_seconds_on_16_CPUs": 103, "crystals": ["HfO₂ is indexed in Pca21, with a = 5.230 Å, b = 5.018 Å, c = 5.045 Å, as DFT relaxed it. It started from the Materials Project's entry mp-685097, which PET-MAD relaxed first."], "structure_relaxed_by_PET_MAD": {"cell_angstrom": [[5.018, 0.0, 0.0], [0.0, 15.135, 0.0], [0.0, 0.0, 28.994]], "elements": ["O", "O", "O", "O", "O", "O", "Hf", "Hf", "Hf", "Hf", "Hf", "Hf", "O", "O", "O", "O", "O", "O", "O", "O", "O", "O", "O", "O", "Hf", "Hf", "Hf", "Hf", "Hf", "Hf", "O", "O", "O", "O", "O", "O", "O", "O", "O", "O", "O", "O", "Hf", "Hf", "Hf", "Hf", "Hf", "Hf", "O", "O", "O", "O", "O", "O", "O", "O", "O", "O", "O", "O", "Hf", "Hf", "Hf", "Hf", "Hf", "Hf", "O", "O", "O", "O", "O", "O", "Cu", "Cu", "Cu", "Cu", "Cu", "Cu", "Cu", "Cu", "Cu", "Cu", "Cu", "Cu", "Cu", "Cu", "Cu", "Cu", "Cu", "Cu", "Cu", "Cu", "Cu", "Cu", "Cu", "Cu", "Cu", "Cu", "Cu", "Cu", "Cu", "Cu", "Cu", "Cu", "Cu", "Cu", "Cu", "Cu", "Cu", "Cu", "Cu", "Cu", "Cu", "Cu", "Cu", "Cu", "Cu", "Cu", "Cu", "Cu", "Cu", "Cu", "Cu", "Cu", "Cu", "Cu", "Cu", "Cu"], "positions_angstrom": [[0.029, 1.264, 5.5], [0.029, 6.309, 5.5], [0.029, 11.354, 5.5], [2.472, 3.974, 5.725], [2.472, 9.019, 5.725], [2.472, 14.064, 5.725], [1.206, 2.541, 6.446], [1.206, 7.586, 6.446], [1.206, 12.631, 6.446], [3.811, 5.145, 6.627], [3.811, 10.19, 6.627], [3.811, 0.1, 6.627], [2.745, 1.667, 7.285], [2.745, 6.712, 7.285], [2.745, 11.757, 7.285], [0.121, 3.818, 7.59], [0.121, 8.863, 7.59], [0.121, 13.908, 7.59], [0.131, 1.307, 8.073], [0.131, 6.352, 8.073], [0.131, 11.396, 8.073], [2.789, 4.288, 8.456], [2.789, 9.333, 8.456], [2.789, 14.378, 8.456], [3.814, 2.564, 9.026], [3.814, 7.609, 9.026], [3.814, 12.653, 9.026], [1.154, 5.08, 9.335], [1.154, 10.125, 9.335], [1.154, 0.035, 9.335], [2.147, 1.83, 9.875], [2.147, 6.874, 9.875], [2.147, 11.919, 9.875], [4.814, 3.781, 10.414], [4.814, 8.826, 10.414], [4.814, 13.871, 10.414], [4.814, 1.258, 10.576], [4.814, 6.303, 10.576], [4.814, 11.348, 10.576], [2.162, 4.316, 11.13], [2.162, 9.359, 11.118], [2.165, 14.405, 11.117], [1.154, 2.55, 11.615], [1.159, 7.594, 11.611], [1.162, 12.636, 11.609], [3.833, 5.066, 11.944], [3.835, 10.104, 11.938], [3.834, 0.018, 11.938], [2.781, 1.75, 12.538], [2.782, 6.799, 12.531], [2.795, 11.839, 12.519], [0.103, 3.773, 12.951], [0.116, 8.812, 12.966], [0.117, 13.864, 12.949], [0.118, 1.224, 13.408], [0.089, 6.262, 13.415], [0.121, 11.311, 13.392], [2.749, 4.245, 13.785], [2.75, 9.281, 13.739], [2.753, 14.307, 13.738], [3.767, 2.562, 14.268], [3.758, 7.612, 14.271], [3.777, 12.647, 14.256], [1.153, 5.019, 14.628], [1.16, 10.05, 14.6], [1.17, -0.048, 14.595], [2.445, 1.429, 15.266], [2.294, 6.637, 15.212], [2.372, 11.592, 15.195], [0.072, 3.517, 15.492], [-0.046, 8.688, 15.562], [0.05, 13.647, 15.507], [4.449, 2.879, 17.329], [6.948, 2.908, 17.348], [5.834, 5.03, 17.463], [4.746, 7.117, 17.303], [8.335, 5.014, 17.365], [7.247, 7.135, 17.221], [6.175, 9.323, 17.373], [5.053, 11.458, 17.394], [8.666, 9.322, 17.27], [7.553, 11.489, 17.211], [6.539, 13.704, 17.339], [5.436, 0.708, 17.434], [9.052, 13.686, 17.305], [7.932, 0.726, 17.19], [4.13, 1.446, 19.351], [6.671, 1.448, 19.396], [5.595, 3.589, 19.434], [4.523, 5.783, 19.403], [8.11, 3.609, 19.382], [7.052, 5.79, 19.415], [5.948, 7.915, 19.38], [4.858, 10.074, 19.402], [8.437, 7.931, 19.326], [7.388, 10.106, 19.335], [6.302, 12.253, 19.372], [5.228, 14.402, 19.42], [8.784, 12.254, 19.346], [7.752, 14.437, 19.313], [3.93, 0.031, 21.438], [6.439, 0.031, 21.438], [5.364, 2.193, 21.438], [4.289, 4.355, 21.438], [7.873, 2.193, 21.438], [6.798, 4.355, 21.438], [5.722, 6.517, 21.438], [4.647, 8.679, 21.438], [8.231, 6.517, 21.438], [7.156, 8.679, 21.438], [6.081, 10.841, 21.438], [5.005, 13.003, 21.438], [8.59, 10.841, 21.438], [7.514, 13.003, 21.438], [4.169, 2.913, 23.494], [6.678, 2.913, 23.494], [5.603, 5.075, 23.494], [4.528, 7.238, 23.494], [8.112, 5.075, 23.494], [7.036, 7.238, 23.494], [5.961, 9.4, 23.494], [4.886, 11.562, 23.494], [8.47, 9.4, 23.494], [7.395, 11.562, 23.494], [6.32, 13.724, 23.494], [5.244, 0.751, 23.494], [8.829, 13.724, 23.494], [7.753, 0.751, 23.494]]}, "structure_relaxed_by_DFT": {"cell_angstrom": [[5.018, 0.0, 0.0], [0.0, 15.135, 0.0], [0.0, 0.0, 28.994]], "elements": ["O", "O", "O", "O", "O", "O", "Hf", "Hf", "Hf", "Hf", "Hf", "Hf", "O", "O", "O", "O", "O", "O", "O", "O", "O", "O", "O", "O", "Hf", "Hf", "Hf", "Hf", "Hf", "Hf", "O", "O", "O", "O", "O", "O", "O", "O", "O", "O", "O", "O", "Hf", "Hf", "Hf", "Hf", "Hf", "Hf", "O", "O", "O", "O", "O", "O", "O", "O", "O", "O", "O", "O", "Hf", "Hf", "Hf", "Hf", "Hf", "Hf", "O", "O", "O", "O", "O", "O", "Cu", "Cu", "Cu", "Cu", "Cu", "Cu", "Cu", "Cu", "Cu", "Cu", "Cu", "Cu", "Cu", "Cu", "Cu", "Cu", "Cu", "Cu", "Cu", "Cu", "Cu", "Cu", "Cu", "Cu", "Cu", "Cu", "Cu", "Cu", "Cu", "Cu", "Cu", "Cu", "Cu", "Cu", "Cu", "Cu", "Cu", "Cu", "Cu", "Cu", "Cu", "Cu", "Cu", "Cu", "Cu", "Cu", "Cu", "Cu", "Cu", "Cu", "Cu", "Cu", "Cu", "Cu", "Cu", "Cu"], "positions_angstrom": [[0.029, 1.264, 5.5], [0.029, 6.309, 5.5], [0.029, 11.354, 5.5], [2.472, 3.974, 5.725], [2.472, 9.019, 5.725], [2.472, 14.064, 5.725], [1.206, 2.541, 6.446], [1.206, 7.586, 6.446], [1.206, 12.631, 6.446], [3.811, 5.145, 6.627], [3.811, 10.19, 6.627], [3.811, 0.1, 6.627], [2.745, 1.667, 7.285], [2.745, 6.712, 7.285], [2.745, 11.757, 7.285], [0.121, 3.818, 7.59], [0.121, 8.863, 7.59], [0.121, 13.908, 7.59], [0.131, 1.307, 8.073], [0.131, 6.352, 8.073], [0.131, 11.396, 8.073], [2.789, 4.288, 8.456], [2.789, 9.333, 8.456], [2.789, 14.378, 8.456], [3.814, 2.564, 9.026], [3.814, 7.609, 9.026], [3.814, 12.653, 9.026], [1.154, 5.08, 9.335], [1.154, 10.125, 9.335], [1.154, 0.035, 9.335], [2.147, 1.83, 9.875], [2.147, 6.874, 9.875], [2.147, 11.919, 9.875], [4.814, 3.781, 10.414], [4.814, 8.826, 10.414], [4.814, 13.871, 10.414], [4.814, 1.258, 10.576], [4.814, 6.303, 10.576], [4.814, 11.348, 10.576], [2.154, 4.333, 11.109], [2.152, 9.38, 11.101], [2.155, 14.428, 11.105], [1.148, 2.547, 11.647], [1.147, 7.591, 11.647], [1.15, 12.636, 11.644], [3.823, 5.074, 11.965], [3.82, 10.116, 11.964], [3.822, 0.032, 11.967], [2.816, 1.805, 12.505], [2.811, 6.839, 12.488], [2.824, 11.89, 12.483], [0.133, 3.803, 12.93], [0.132, 8.842, 12.95], [0.132, 13.892, 12.932], [0.135, 1.249, 13.387], [0.113, 6.293, 13.369], [0.133, 11.336, 13.372], [2.792, 4.29, 13.778], [2.766, 9.309, 13.723], [2.777, 14.349, 13.738], [3.802, 2.595, 14.29], [3.784, 7.634, 14.281], [3.797, 12.677, 14.274], [1.177, 5.063, 14.628], [1.174, 10.074, 14.615], [1.187, -0.014, 14.626], [2.408, 1.515, 15.209], [2.256, 6.727, 15.139], [2.354, 11.642, 15.136], [0.106, 3.554, 15.464], [-0.056, 8.72, 15.538], [0.087, 13.644, 15.483], [4.421, 2.885, 17.283], [6.939, 2.931, 17.28], [5.839, 5.063, 17.387], [4.74, 7.139, 17.247], [8.333, 5.04, 17.284], [7.25, 7.177, 17.161], [6.216, 9.372, 17.342], [5.077, 11.492, 17.33], [8.692, 9.359, 17.237], [7.579, 11.52, 17.158], [6.554, 13.739, 17.277], [5.447, 0.739, 17.364], [9.04, 13.702, 17.264], [7.951, 0.739, 17.129], [4.138, 1.458, 19.293], [6.679, 1.471, 19.325], [5.596, 3.61, 19.354], [4.517, 5.786, 19.333], [8.106, 3.624, 19.309], [7.05, 5.808, 19.346], [5.946, 7.93, 19.306], [4.87, 10.09, 19.341], [8.44, 7.941, 19.263], [7.404, 10.131, 19.297], [6.313, 12.277, 19.304], [5.231, 14.42, 19.35], [8.801, 12.27, 19.288], [7.75, 14.452, 19.264], [3.946, 0.029, 21.363], [6.455, 0.029, 21.363], [5.38, 2.191, 21.363], [4.304, 4.353, 21.363], [7.888, 2.191, 21.363], [6.813, 4.353, 21.363], [5.738, 6.515, 21.363], [4.663, 8.677, 21.363], [8.247, 6.515, 21.363], [7.172, 8.677, 21.363], [6.096, 10.839, 21.363], [5.021, 13.001, 21.363], [8.605, 10.839, 21.363], [7.53, 13.001, 21.363], [4.185, 2.912, 23.419], [6.694, 2.912, 23.419], [5.618, 5.074, 23.419], [4.543, 7.236, 23.419], [8.127, 5.074, 23.419], [7.052, 7.236, 23.419], [5.977, 9.398, 23.419], [4.902, 11.56, 23.419], [8.486, 9.398, 23.419], [7.411, 11.56, 23.419], [6.335, 13.722, 23.419], [5.26, 0.749, 23.419], [8.844, 13.722, 23.419], [7.769, 0.749, 23.419]]}, "run_times": ["search of a film's placings with PET-MAD (128 atoms): 145 s on 16 vCPUs (AMD EPYC).", "r²SCAN+rVV10 relaxation of a slab, 5 runs (56 to 128 atoms): 44 to 621 s each on 16 vCPUs (AMD EPYC, Intel Xeon).", "r²SCAN+rVV10 levels of a slab (128 atoms): 145 s on 16 vCPUs (AMD EPYC)."]}